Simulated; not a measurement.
{"material": "Hf0.5Zr0.5O2 with Al on 6.25% of the cation sites and compensating vacancies on 1.56% of the O sites, as a (001) film at -1% biaxial strain", "series": ["Hf0.5Zr0.5O2 with 2 Al on cation sites and 1 anion vacancy, in a cell of 32 formula units, as a (001) film: the strain changes", "Fluorite oxides with 2 Al on cation sites and 1 anion vacancy, in a cell of 32 formula units, as a (001) film at -1% strain: the host changes", "Hf0.5Zr0.5O2 with 2 X on cation sites and 1 anion vacancy, in a cell of 32 formula units, as a (001) film at -1% strain: the element X changes"], "method": "Plane-wave PAW DFT in our DFT code, with static nuclei, in a neutral periodic cell of 32 formula units, Hf15Zr15Al2O63. Structures were searched with the learned potential PET-MAD, which also proposed the steps, and relaxed on r²SCAN+rVV10's forces at the k-point (¼, ¼, ¼). Values in r²SCAN, PBEsol and LDA are each relaxed again in that functional, on its own lattice, and HSE06's are single points on the r²SCAN+rVV10 structures. Energies, gaps and charges are taken on four k-points that include Γ, after a search for lower electronic states, which also tries spin in the main method, and in the others if the gap is narrow. A gap is between the last filled and the first empty level there, a defect's included. The smooth cutoff is centred at 570 eV, or 510 eV in HSE06. The film is a bulk cell with no surfaces, whose plane is held at this strain from the same composition's stress-free polar phase (positive is tensile). It can stretch and shear out of that plane. The polar phase's long axis is a, its polar and spacer layers alternate along b, and its polar axis is c. Space groups are those of the pure oxides. Each phase was tested for a plateau by relaxing its atoms further, towards 0.001 eV/Å, and then its cell if they moved, and any fall of over 0.5 meV per formula unit was kept. The cations are in one fixed quasi-random arrangement. Coordinations are Hoppe's effective ones, with their weighted bond lengths. PET-MAD tried each compensating vacancy or guest anion on each site in turn, separately in each stress-free phase. The search for the tetragonal phase leans against forms in which Hf and Zr lose their eighth bond, and of two searches for a sevenfold phase, one that keeps it whole is preferred to one that half collapses. Each rival phase is clamped to the same plane, in the lowest of the orientations that fit it best. The polar phase has the film's named orientation, and is listed again in its own lowest one, which is the fair match for its rivals. Lattices are in the first one's axes. The orientations that are tried follow the pure phase's shape and symmetry, so with dopants or vacancies an untried one can lie lower. The other methods keep the main one's orientations, which needn't be their lowest, as the functionals differ in how far they favour a denser one. A phase that wasn't found may last in an orientation that fits less well. Two cells' levels are lined up by the mean electrostatic potential at their O atoms. There is no vibrational, surface or interface energy.", "known_errors": ["The checks against measurements give mean differences, for r²SCAN+rVV10 unless another method is named. Our marks were set beforehand. A value's is in brackets, and changes between compositions or stresses have to be within 50% of their size, with 80% going the right way.", "The polar phase's lattice constants, against measured ones of HfO2 with Ce, Y or Zr and of ZrO2: 0.6% off on 16 values (mark 1%). This met our marks.", "The HSE06 gap, against a film of Hf0.5Zr0.5O2: 6% too high on 1 value (mark 10%). This met our marks.", "The tetragonal phase's energy over the monoclinic's at 0 K, against the heats of that change in hot HfO2 and ZrO2: 28% too high on 2 values (mark 30%); the change is 98% off. This missed our marks.", "Whether the dopants with which one lab found a high remanent polarisation (Y, La, Sr, Ba, Nd, Sm and Er) favour polar over monoclinic HfO2, at 6.25%, more than those with a low one (Al, Ga, In, Mg, Co and Ni): 42 of 42 pairs go the right way. This met our marks. The order within either group wasn't tested.", "Which way HfO2's phases move with more Y, Sr, Ba, Mg or Ce, against experiment: 5 of 6 go the right way. This met our marks. The wrong one is Mg's.", "Other dopants weren't checked, nor the effects of vacancies or strain.", "VASP's r²SCAN+rVV10 differs by 6% on 23 energies (of 36 meV per formula unit on average).", "In undoped crystals, on 33 energies (of 47 meV per formula unit on average), the differences from the RPA are 6% for r²SCAN+rVV10, 33% for r²SCAN, 13% for PBEsol, 35% for LDA and 50% for HSE06.", "A doped cell's stress-free phases are searched twice, the second time harder. So a lower form may remain.", "Another quasi-random arrangement of the dopants changed 84 energies between phases by 24% on average, and 28 meV per formula unit at most."], "energy_over_the_polar_phase_meV_per_formula_unit": {"monoclinic (P2₁/c)": {"r²SCAN+rVV10": -22.9, "r²SCAN": -37.1, "PBEsol": -39.1, "LDA": -26.8, "HSE06": -46.2, "methods_agree_on_the_sign": "yes"}, "antipolar orthorhombic (Pbca)": {"r²SCAN+rVV10": -7.3, "r²SCAN": -3.1, "PBEsol": -5.2, "LDA": -6.8, "HSE06": -0.7, "methods_agree_on_the_sign": "too close to tell"}, "tetragonal (P4₂/nmc)": {"r²SCAN+rVV10": 14.1, "r²SCAN": 14.3, "PBEsol": 14.7, "LDA": 5.3, "HSE06": 14.4, "methods_agree_on_the_sign": "yes"}, "best-oriented polar": {"r²SCAN+rVV10": 0.0, "r²SCAN": 0.0, "PBEsol": 0.0, "LDA": 0.0, "HSE06": 0.0, "methods_agree_on_the_sign": "too close to tell"}}, "lowest_of_these": {"r²SCAN+rVV10": "monoclinic", "r²SCAN": "monoclinic", "PBEsol": "monoclinic", "LDA": "monoclinic", "HSE06": "monoclinic"}, "changes": {"from": "Hf0.5Zr0.5O2 with Al on 6.25% of the cation sites and compensating vacancies on 1.56% of the O sites, as a (001) film at 0% biaxial strain", "the monoclinic (P2₁/c) phase's energy over that of the polar phase in the film's named orientation, in meV per formula unit": {"r²SCAN+rVV10": 0.7, "r²SCAN": -0.5, "PBEsol": 1.9, "LDA": 3.1, "HSE06": 0.3, "methods_agree_on_the_sign": "too close to tell"}, "the antipolar orthorhombic (Pbca) phase's energy over that of the polar phase in the film's named orientation, in meV per formula unit": {"r²SCAN+rVV10": -8.3, "r²SCAN": -9.7, "PBEsol": -6.8, "LDA": -5.6, "HSE06": -11.1, "methods_agree_on_the_sign": "yes"}, "the tetragonal (P4₂/nmc) phase's energy over that of the polar phase in the film's named orientation, in meV per formula unit": {"r²SCAN+rVV10": 0.3, "methods_agree_on_the_sign": "no", "note": "In the other case the tetragonal cell has lost many of its eighth bonds."}, "the best-oriented polar phase's energy over that of the polar phase in the film's named orientation, in meV per formula unit": {"r²SCAN+rVV10": 0.0, "r²SCAN": 0.0, "PBEsol": 0.0, "LDA": 0.0, "HSE06": 0.0, "methods_agree_on_the_sign": "too close to tell"}, "the polar phase's gap, in eV": {"r²SCAN+rVV10": 0.05, "r²SCAN": 0.05, "PBEsol": 0.04, "LDA": 0.04, "HSE06": 0.06, "methods_agree_on_the_sign": "yes"}, "the polar phase's last filled and first empty levels, in eV": {"HSE06": [0.05, 0.1]}}, "phases": {"polar orthorhombic (Pca2₁)": {"search": "PET-MAD relaxed 17 starts, of which 17 kept this phase, and r²SCAN+rVV10 refined 1.", "r²SCAN+rVV10": {"a_b_c_A": [5.188, 4.969, 5.081], "angles_deg": [90.2, 90.4, 90.0], "volume_per_cation_site_A3": 32.74, "by_element": {"Al": {"coordination": 5.1, "bond_A": 1.907, "bader_charge_e": 2.6}, "Hf": {"coordination": 6.7, "bond_A": 2.121, "bader_charge_e": 2.73}, "Zr": {"coordination": 6.6, "bond_A": 2.129, "bader_charge_e": 2.68}, "O": {"coordination": 3.3, "bond_A": 2.108, "bader_charge_e": -1.37}}, "mean_anion_shifts_from_fluorite_A": {"tetragonal_along_a": 0.341, "polar_along_c": 0.247, "antipolar_along_c": 0.252}, "mean_stress_in_the_plane_GPa": -4.4, "rms_shift_from_the_pure_phase_A": 0.15}, "r²SCAN": {"a_b_c_A": [5.208, 4.98, 5.094], "angles_deg": [90.3, 90.3, 90.0]}, "PBEsol": {"a_b_c_A": [5.178, 4.964, 5.075], "angles_deg": [90.3, 90.5, 90.0]}, "LDA": {"a_b_c_A": [5.127, 4.928, 5.036], "angles_deg": [90.2, 90.5, 90.0]}, "gap_eV": {"r²SCAN+rVV10": 4.1, "r²SCAN": 4.12, "PBEsol": 3.64, "LDA": 3.65, "HSE06": 5.23}, "lowest_sites_found": [{"what": "anion vacancy", "bonded_sites": ["Al", "Zr", "Zr"], "nearest_dopant_A": 2.1}]}, "monoclinic (P2₁/c)": {"search": "PET-MAD relaxed 20 starts, of which 20 kept this phase, and r²SCAN+rVV10 refined 4.", "r²SCAN+rVV10": {"a_b_c_A": [5.188, 4.969, 5.297], "angles_deg": [98.2, 90.5, 90.0], "volume_per_cation_site_A3": 33.78, "by_element": {"Al": {"coordination": 5.2, "bond_A": 1.92, "bader_charge_e": 2.59}, "Hf": {"coordination": 6.6, "bond_A": 2.115, "bader_charge_e": 2.71}, "Zr": {"coordination": 6.5, "bond_A": 2.122, "bader_charge_e": 2.68}, "O": {"coordination": 3.3, "bond_A": 2.105, "bader_charge_e": -1.37}}, "mean_stress_in_the_plane_GPa": -4.3}, "r²SCAN": {"a_b_c_A": [5.208, 4.98, 5.325], "angles_deg": [98.4, 90.5, 90.0]}, "PBEsol": {"a_b_c_A": [5.178, 4.964, 5.302], "angles_deg": [98.5, 90.4, 90.0]}, "LDA": {"a_b_c_A": [5.127, 4.928, 5.251], "angles_deg": [98.4, 90.3, 90.0]}, "gap_eV": {"r²SCAN+rVV10": 4.3, "r²SCAN": 4.3, "PBEsol": 3.73, "LDA": 3.72, "HSE06": 5.41}, "last_filled_and_first_empty_levels'_shifts_from_the_polar_phase_eV": {"HSE06": [-0.06, 0.12]}, "lowest_sites_found": [{"what": "anion vacancy", "bonded_sites": ["Al", "Hf", "Zr"], "nearest_dopant_A": 2.0}]}, "antipolar orthorhombic (Pbca)": {"search": "PET-MAD relaxed 19 starts, of which 19 kept this phase, and r²SCAN+rVV10 refined 4.", "r²SCAN+rVV10": {"a_b_c_A": [5.188, 4.969, 5.077], "angles_deg": [90.6, 90.0, 90.0], "volume_per_cation_site_A3": 32.72, "by_element": {"Al": {"coordination": 4.9, "bond_A": 1.9, "bader_charge_e": 2.59}, "Hf": {"coordination": 6.8, "bond_A": 2.126, "bader_charge_e": 2.73}, "Zr": {"coordination": 6.6, "bond_A": 2.137, "bader_charge_e": 2.68}, "O": {"coordination": 3.3, "bond_A": 2.112, "bader_charge_e": -1.37}}}, "r²SCAN": {"a_b_c_A": [5.208, 4.98, 5.089], "angles_deg": [90.6, 90.0, 90.0]}, "PBEsol": {"a_b_c_A": [5.178, 4.964, 5.072], "angles_deg": [90.5, 90.0, 90.0]}, "LDA": {"a_b_c_A": [5.127, 4.928, 5.033], "angles_deg": [90.6, 89.9, 90.0]}, "gap_eV": {"r²SCAN+rVV10": 4.24, "r²SCAN": 4.26, "PBEsol": 3.72, "LDA": 3.76, "HSE06": 5.39}, "last_filled_and_first_empty_levels'_shifts_from_the_polar_phase_eV": {"HSE06": [-0.04, 0.12]}, "lowest_sites_found": [{"what": "anion vacancy", "bonded_sites": ["Al", "Zr", "Zr"], "nearest_dopant_A": 2.1}]}, "tetragonal (P4₂/nmc)": {"search": "PET-MAD relaxed 18 starts, of which 18 kept this phase, and r²SCAN+rVV10 refined 1.", "r²SCAN+rVV10": {"a_b_c_A": [5.188, 4.969, 5.077], "angles_deg": [89.6, 88.5, 90.0], "volume_per_cation_site_A3": 32.7, "by_element": {"Al": {"coordination": 4.0, "bond_A": 1.81, "bader_charge_e": 2.59}, "Hf": {"coordination": 6.2, "bond_A": 2.11, "bader_charge_e": 2.72}, "Zr": {"coordination": 6.7, "bond_A": 2.145, "bader_charge_e": 2.69}, "O": {"coordination": 3.1, "bond_A": 2.101, "bader_charge_e": -1.37}}, "mean_stress_in_the_plane_GPa": -4.0, "rms_shift_from_the_pure_phase_A": 0.19, "share_of_Hf_and_Zr_with_eight_bonds_of_those_that_vacancies_allow": 0.8}, "r²SCAN": {"a_b_c_A": [5.208, 4.98, 5.1], "angles_deg": [89.5, 88.4, 90.0]}, "PBEsol": {"a_b_c_A": [5.178, 4.964, 5.07], "angles_deg": [89.5, 88.4, 90.0]}, "LDA": {"a_b_c_A": [5.127, 4.928, 5.022], "angles_deg": [89.5, 88.9, 90.0]}, "gap_eV": {"r²SCAN+rVV10": 4.59, "r²SCAN": 4.54, "PBEsol": 4.08, "LDA": 4.1, "HSE06": 5.72}, "last_filled_and_first_empty_levels'_shifts_from_the_polar_phase_eV": {"HSE06": [-0.15, 0.34]}, "lowest_sites_found": [{"what": "anion vacancy", "bonded_sites": ["Al", "Hf", "Hf", "Hf"], "nearest_dopant_A": 2.4}]}, "best-oriented polar": {"search": "PET-MAD relaxed 20 starts, of which 20 kept this phase, and r²SCAN+rVV10 refined 3.", "r²SCAN+rVV10": {"a_b_c_A": [5.188, 4.969, 5.081], "angles_deg": [90.2, 90.4, 90.0], "volume_per_cation_site_A3": 32.74, "by_element": {"Al": {"coordination": 5.1, "bond_A": 1.907, "bader_charge_e": 2.6}, "Hf": {"coordination": 6.7, "bond_A": 2.121, "bader_charge_e": 2.73}, "Zr": {"coordination": 6.6, "bond_A": 2.129, "bader_charge_e": 2.68}, "O": {"coordination": 3.3, "bond_A": 2.108, "bader_charge_e": -1.37}}, "mean_stress_in_the_plane_GPa": -4.4}, "r²SCAN": {"a_b_c_A": [5.208, 4.98, 5.094], "angles_deg": [90.3, 90.3, 90.0]}, "PBEsol": {"a_b_c_A": [5.178, 4.964, 5.075], "angles_deg": [90.3, 90.5, 90.0]}, "LDA": {"a_b_c_A": [5.127, 4.928, 5.036], "angles_deg": [90.2, 90.5, 90.0]}, "gap_eV": {"r²SCAN+rVV10": 4.1, "r²SCAN": 4.12, "PBEsol": 3.64, "LDA": 3.65, "HSE06": 5.23}, "last_filled_and_first_empty_levels'_shifts_from_the_polar_phase_eV": {"HSE06": [0.0, 0.0]}}, "non-polar orthorhombic (Pbcn)": {"not_found": "It wasn't found without stress, so it wasn't tried as a film."}}, "r²SCAN+rVV10_structure_of_the_polar_phase": {"cell_A": [[10.375, 0.0, 0.0], [0.0, 9.937, 0.0], [-0.076, -0.043, 10.162]], "fractional_positions": {"Al": "0.9973 0.0061 0.0060; 0.2174 0.4952 0.2698", "Hf": "0.0159 0.0074 0.5019; 0.9860 0.2324 0.7590; 0.0136 0.5056 0.5015; 0.9970 0.7470 0.2483; 0.2652 0.2414 0.5001; 0.2634 0.7321 0.4860; 0.4826 0.2511 0.2517; 0.4824 0.2473 0.7515; 0.5247 0.5118 0.9954; 0.5148 0.5090 0.4940; 0.4894 0.7406 0.2484; 0.7311 0.0098 0.7492; 0.7657 0.2405 0.9985; 0.7669 0.2399 0.5006; 0.7728 0.7477 0.9992", "Zr": "0.9865 0.2394 0.2484; 0.0214 0.5086 0.0056; 0.9828 0.7456 0.7499; 0.2330 0.0099 0.2447; 0.2444 0.0085 0.7467; 0.2631 0.2519 0.0136; 0.2323 0.5097 0.7453; 0.2707 0.7287 0.0136; 0.5094 0.0125 0.9972; 0.5143 0.0086 0.4957; 0.4786 0.7411 0.7417; 0.7347 0.0108 0.2449; 0.7411 0.5085 0.2493; 0.7358 0.5100 0.7465; 0.7657 0.7414 0.4959", "O": "0.1333 0.1488 0.1321; 0.1165 0.1404 0.3813; 0.1363 0.1467 0.6325; 0.1059 0.0924 0.8878; 0.0702 0.4089 0.1860; 0.1824 0.4073 0.4304; 0.0633 0.4071 0.6823; 0.1819 0.4075 0.9209; 0.1529 0.6266 0.1383; 0.1144 0.6337 0.3740; 0.1314 0.6451 0.6232; 0.1208 0.6583 0.8825; 0.0825 0.8965 0.1311; 0.1716 0.8957 0.4061; 0.0734 0.9075 0.6757; 0.3843 0.1141 0.1278; 0.3648 0.1037 0.3755; 0.3838 0.1062 0.6270; 0.3573 0.1218 0.8768; 0.3154 0.3585 0.1879; 0.4350 0.3353 0.4349; 0.3166 0.3424 0.6771; 0.4356 0.3456 0.9321; 0.4054 0.6226 0.1093; 0.3592 0.5956 0.3569; 0.3802 0.6041 0.6148; 0.3700 0.6065 0.8694; 0.3266 0.8475 0.1742; 0.4308 0.8349 0.4249; 0.3143 0.8413 0.6598; 0.3854 0.8686 0.9054; 0.6323 0.1484 0.1227; 0.6169 0.1476 0.3730; 0.6326 0.1466 0.6248; 0.6103 0.1454 0.8745; 0.5697 0.4137 0.1785; 0.6842 0.4105 0.4319; 0.5653 0.4141 0.6792; 0.6902 0.4120 0.9273; 0.6481 0.6457 0.1239; 0.6170 0.6429 0.3724; 0.6297 0.6471 0.6208; 0.6175 0.6523 0.8730; 0.5693 0.9080 0.1703; 0.6798 0.9091 0.4238; 0.5637 0.9114 0.6776; 0.6723 0.9078 0.9263; 0.8883 0.0982 0.1165; 0.8670 0.1029 0.3745; 0.8849 0.1026 0.6252; 0.8560 0.1108 0.8717; 0.8189 0.3373 0.1771; 0.9313 0.3383 0.4299; 0.8191 0.3364 0.6832; 0.9417 0.3346 0.9362; 0.8963 0.6128 0.1266; 0.8700 0.6064 0.3748; 0.8813 0.6049 0.6247; 0.8700 0.6089 0.8773; 0.8256 0.8432 0.1792; 0.9333 0.8421 0.4245; 0.8161 0.8426 0.6753; 0.9330 0.8579 0.9232"}}, "run_times": ["one phase's search with PET-MAD, and its r²SCAN+rVV10 relaxations in our DFT code, 5 runs (95 atoms): 831 to 2,025 s each on 4 vCPUs (AMD EPYC).", "one phase's search with PET-MAD, and its r²SCAN+rVV10 relaxations in our DFT code, 5 runs (95 atoms): 923 to 1,705 s each on 8 vCPUs (AMD EPYC).", "tighter r²SCAN+rVV10 relaxations of the phases in our DFT code, 6 runs (95 atoms): 66 to 174 s each on 8 vCPUs (AMD EPYC, Intel Xeon).", "one phase's r²SCAN+rVV10 relaxations in our DFT code as a clamped film, with starts and steps from PET-MAD, 5 runs (95 atoms): 152 to 414 s each on 8 vCPUs (AMD EPYC).", "r²SCAN+rVV10 single points in our DFT code, with a search for lower electronic states and Bader charges (95 atoms): 1,595 s on 8 vCPUs (AMD EPYC).", "the phases, bands and saddle relaxed again in r²SCAN, in our DFT code, with steps from PET-MAD (95 atoms): 4,812 s on 8 vCPUs (Intel Xeon).", "tighter r²SCAN relaxations of the phases in our DFT code (95 atoms): 282 s on 8 vCPUs (AMD EPYC).", "r²SCAN single points in our DFT code, with a search for lower electronic states (95 atoms): 1,577 s on 8 vCPUs (Intel Xeon).", "the phases, bands and saddle relaxed again in PBEsol, in our DFT code, with steps from PET-MAD (95 atoms): 3,253 s on 8 vCPUs (Intel Xeon).", "tighter PBEsol relaxations of the phases in our DFT code (95 atoms): 217 s on 8 vCPUs (AMD EPYC).", "PBEsol single points in our DFT code, with a search for lower electronic states (95 atoms): 215 s on 8 vCPUs (AMD EPYC).", "the phases, bands and saddle relaxed again in LDA, in our DFT code, with steps from PET-MAD (95 atoms): 4,264 s on 8 vCPUs (Intel Xeon).", "tighter LDA relaxations of the phases in our DFT code (95 atoms): 285 s on 8 vCPUs (Intel Xeon).", "LDA single points in our DFT code, with a search for lower electronic states (95 atoms): 124 s on 8 vCPUs (AMD EPYC).", "HSE06 single points in our DFT code, with a search for lower electronic states (95 atoms): 7,529 s on 16 vCPUs (Intel Xeon).", "HSE06 single points in our DFT code, with a search for lower electronic states (95 atoms): 14 s on one H100."]}